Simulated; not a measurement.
{"formula": "Li2NbO2N", "space_group": "C2/c", "property": "Bader charges", "method": {"name": "r²SCAN, with Bader's analysis of the density", "program": "our DFT code", "known_error": "In our tests on over 100 crystals, our DFT code's and VASP's mean charges of an element differed by 0.01 e in the median, and by about 0.3 e at most, in perchlorates, where our DFT code's match a calculation with all the electrons."}, "notes": ["A Bader charge is not an oxidation state: in a salt it's usually smaller, and in an alloy it also counts how the atoms share the space.", "Our own script averages the atoms' charges, and gives any maximum of the density on a bond between two like atoms of a non-metal or metalloid to those atoms.", "The remaining notes are on the crystal's structure and ground state.", "The gap in r²SCAN is typically 20 to 30% too narrow, by our tests."], "structure": {"cell": {"a": 5.324, "b": 8.984, "c": 5.193, "beta": 111.5}, "sites": [["Li", "4e", 0, 0.2439, 0.25], ["Li", "4e", 0, 0.9289, 0.25], ["Nb", "4e", 0, 0.608, 0.25], ["O", "8f", 0.2224, 0.4258, 0.519], ["N", "4c", 0.25, 0.25, 0]], "relaxed_in": "r²SCAN", "starting_structure": "a calculated one, made by putting other elements into a structure from the Materials Project or the Crystallography Open Database and relaxing it with the learned potential PET-OMat"}, "values": {"mean_charges_e": {"Li": 0.9, "Nb": 2.65, "O": -1.39, "N": -1.66}, "mean_basin_volumes_Å3": {"Li": 3.0, "Nb": 9.3, "O": 13.8, "N": 15.0}}, "ground_state": {"method": "r²SCAN", "program": "our DFT code", "energy_above_hull_meV_per_atom": 18, "magnetic_order": "none"}, "run_times": {"this_property": ["Our DFT code, r²SCAN single point with Bader charges (12 atoms, 7×7×7 k-mesh): 19 s on 4 vCPUs (Intel Xeon)."]}}